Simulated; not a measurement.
{"formula": "BaAg2SiTeSe3", "space_group": "P1", "property": "orbital make-up of the electronic states", "method": {"name": "r²SCAN+rVV10, with Löwdin's projections of the states", "program": "our DFT code", "known_error": "In our tests on 61 crystals, our DFT code and VASP agreed within 0.05 eV on a centre and 1 point on a share nine times in ten, but another choice of orbitals often changes a share by 10 to 60% of itself, and typically moves a centre by 0.1 eV, or by 0.3 for an early metal's d and 0.7 for a metal's p."}, "notes": ["Our DFT code projects the states on free atoms' orbitals, made orthogonal by Löwdin's method, and our own script averages over energy, so counts and shares are approximate.", "A shell's centre is the mean energy of the middle 80% of its filled states, over all its element's atoms, and its marks are the means around their 10% and 90% points. Its count includes its share of the bonds, so a formally empty shell has one too.", "The shares of the highest filled and the lowest empty state are means over any states that are degenerate with them. Those within 0.3 eV can differ, since a flatter band nearby can outweigh that state.", "The empty d shell of Ba is projected on for the shares, and not for the counts.", "The d shell of Ba is wide enough to take in part of the neighbours' states, so its weight in the filled states can be too high.", "These states are calculated without spin–orbit coupling, which would split Ba 5p, Se 4p and Te 5p.", "The remaining notes are on the crystal's structure and ground state.", "r²SCAN+rVV10 puts Cu's and Ag's filled d levels too high, so such a compound's gap is typically 0.6 to 1.1 eV too narrow, and can close."], "caution": "Some of these results are doubtful; see the notes after them.", "structure": {"cell": {"a": 6.486, "b": 6.527, "c": 6.603, "alpha": 112.45, "beta": 113.89, "gamma": 100.4}, "sites": [["Ag", "1a", 0, 0, 0], ["Ag", "1a", 0.3846, 0.3573, 0.0105], ["Ba", "1a", 0.1792, 0.6834, 0.4757], ["Si", "1a", 0.7183, 0.2119, 0.5235], ["Te", "1a", 0.3687, 0.8452, 0.1122], ["Se", "1a", 0.0603, 0.1792, 0.5204], ["Se", "1a", 0.6696, 0.544, 0.5099], ["Se", "1a", 0.7223, 0.2203, 0.874]], "relaxed_in": "r²SCAN+rVV10", "starting_structure": "a calculated one from the Open Quantum Materials Database"}, "values": {"filled_shells": {"Ag 4d": {"electrons_per_atom": 9.9, "centre_eV": -4.53, "lower_mark_eV": -5.5, "upper_mark_eV": -3.1}, "Ba 5p": {"electrons_per_atom": 6.0, "centre_eV": -13.98, "lower_mark_eV": -14.5, "upper_mark_eV": -13.4}, "Si 3p": {"electrons_per_atom": 2.3, "centre_eV": null, "lower_mark_eV": null, "upper_mark_eV": -3.4}, "Te 5s": {"electrons_per_atom": 1.8, "centre_eV": -11.77, "lower_mark_eV": -12.6, "upper_mark_eV": -7.3}, "Te 5p": {"electrons_per_atom": 4.7, "centre_eV": -3.24, "lower_mark_eV": -6.0, "upper_mark_eV": -1.5}, "Se 4p": {"electrons_per_atom": 4.8, "centre_eV": -3.66, "lower_mark_eV": -6.4, "upper_mark_eV": -1.8}}, "shares_within_0.3_eV_of_the_valence_band_top_percent": {"Se 4p": 50, "Te 5p": 22, "Ag 4d": 21, "Si 3p": 1, "the rest": 5}, "shares_within_0.3_eV_of_the_conduction_band_bottom_percent": {"Ba 5d": 25, "Se 4p": 18, "Te 5p": 8, "Ag 4d": 3, "Si 3p": 2, "Te 5s": 1, "the rest": 44}, "shares_of_the_highest_filled_state_percent": {"Se 4p": 52, "Te 5p": 23, "Ag 4d": 21, "the rest": 3}, "shares_of_the_lowest_empty_state_percent": {"Ba 5d": 33, "Se 4p": 18, "Te 5p": 8, "Ag 4d": 2, "Si 3p": 1, "the rest": 38}}, "ground_state": {"method": "r²SCAN+rVV10", "program": "our DFT code", "energy_above_hull_meV_per_atom": 42, "magnetic_order": "none"}, "notes_on_the_results": {"notes": ["Part of Si 3p lies far down, among the s bands, which pull its lower mark down to −14.0 eV, and can pull its centre too, which comes out at −6.94 eV, so neither is given as a value.", "Energies are from the valence-band top, and states are counted down to −12 eV, or −17 for Ba 5p, Si 3p, Te 5s, Te 5p and Se 4p. A shell may have gaps between its marks, so its centre is a mean and needn't be a level. Weight in a distant band can pull a mark far out, and the centre too.", "The highest energy at which Ba 5p holds most of the states is −13.33 eV, and the next band begins 1.10 eV above that.", "The rest of the states lies in shells that aren't named, such as most elements' outer s, or in no orbital, as between the atoms. At the conduction-band bottom it is so large that the named shells are a poor description. Most metals' empty p shells aren't projected on, so their neighbours' counts and shares take in part of that weight."]}, "run_times": {"this_property": ["Our DFT code, r²SCAN+rVV10 single point with density of states, 2 runs (8 atoms, 6×6×6 k-mesh, 1,100-point k-mesh for the density of states): 66 to 82 s each on 16 vCPUs (AMD EPYC).", "Of these, the runs added for the analysis of the shells (methods run: r²SCAN+rVV10) used 18 vCPU-minutes.", "Of these, the runs added for the analysis of the band edges (methods run: r²SCAN+rVV10) used 22 vCPU-minutes.", "A calculation may also rest on runs that weren't added for it."]}}